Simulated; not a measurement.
{"formula": "Rb2MgV3F12", "space_group": "C2/m", "property": "relaxed structure and formation energy", "method": {"name": "r²SCAN+U (U = 1 eV on V)", "program": "dft", "known_error": "On oxides and halides with a U in our tests, it missed measured formation enthalpies by 0.03 eV per atom and volumes by 1% on average. Its competing phases and elements may have used any of our builds. Put on one zero, their energies agreed within 0.13 meV per atom in nine of ten, but about one magnetic run in fifty ended in another state."}, "notes": ["A learned potential took the relaxation's first steps, and DFT finished it. No distortion of lower symmetry was looked for, except any that an order of spins or orbitals brings, so the crystal may be unstable against one.", "The hull is built from a list of measured and predicted phases of these elements, in the same method. Most of those were relaxed by a learned potential and then loosely by DFT, which in a few left the potential's cell as it was.", "The energies of the metals with a U, and of O₂, F₂ and Cl₂, each have a shift that is fitted to measured formation enthalpies.", "In our tests on fluorides of Cr and Co, the method favoured the metal's higher valence by about 0.2 eV per metal atom, which bears on the energy above the hull.", "The states at the Fermi level are averaged over about 0.1 eV.", "A label such as V1 counts that element's sites, in the structure's order.", "The formation energy is relative to bcc Rb, hcp Mg, V's fitted energy and F₂'s fitted energy.", "r²SCAN+U can choose the wrong magnetic order, or give one to a crystal that really has none.", "With a U, an order of the d orbitals can distort a crystal far more than it really does."], "caution": "Some of these results are doubtful; see the notes after them.", "values": {"formation_energy_eV_per_atom": -3.288, "energy_above_hull_meV_per_atom": 9, "band_gap_eV": 0.0, "states_at_fermi_level_per_eV_per_atom": 0.27, "unenhanced_sommerfeld_coefficient_mJ_per_K2_per_mol_of_atoms": 0.63, "density_g_per_cm3": 3.45, "volume_Å3_per_atom": 15.42, "magnetic_order": "ferromagnetic", "kind_of_order_is_decided_in_this_method": false, "net_moment_μB_per_formula_unit": 7.0, "dimensions_of_bonding": 3, "is_polar": false, "nearest_neighbours_Å": {"V–F": 1.91, "Mg–F": 1.97, "Rb–F": 3.04}, "neighbours": {"Rb": "18 F at 3.04 to 3.78 Å", "Mg": "6 F (4 at 1.97 and 2 at 1.98 Å) [MgF₆ octahedron, angles 87 to 93°]", "V1": "6 F (2 at 1.91 and 4 at 1.95 Å) [VF₆ octahedron]", "V2": "6 F (4 at 1.97 and 2 at 2.02 Å) [VF₆ octahedron, angles 85 to 95°]", "F1 and F4": "1 V at 1.91 to 1.97 Å, 1 Mg at 1.97 to 1.98 Å and 1 Rb at 3.04 to 3.20 Å", "F2": "2 V at 1.97 Å (135° apart) and 1 Rb at 3.20 Å", "F3": "2 V at 1.95 and 2.02 Å (136° apart) and 2 Rb at 3.21 and 3.56 Å"}, "shortest_distances_of_other_pairs_Å": {"Mg–V": 3.64, "V–V": 3.65}, "lowest_mixture_of_other_formulas": [{"formula": "RbV2F6", "space_group": "Pnma", "share_of_atoms": 0.5, "formation_energy_eV_per_atom": -3.162, "structure_is_by_analogy": true}, {"formula": "RbMgVF6", "space_group": "Pnma", "share_of_atoms": 0.5, "formation_energy_eV_per_atom": -3.432, "structure_is_by_analogy": true}], "energy_above_that_mixture_meV_per_atom": 9}, "structure": {"cell": {"a": 12.617, "b": 7.297, "c": 7.313, "beta": 124.45}, "sites": [["Rb", "4i", 0.3711, 0, 0.6368], ["Mg", "2a", 0, 0, 0], ["V", "2c", 0, 0, 0.5], ["V", "4e", 0.25, 0.25, 0], ["F", "4i", 0.064, 0, 0.3176], ["F", "4i", 0.3218, 0, 0.0793], ["F", "8j", 0.1244, 0.1933, 0.6738], ["F", "8j", 0.1255, 0.196, 0.0748]], "relaxed_in": "r²SCAN+U (U = 1 eV on V)", "before_relaxation": {"source": "a calculated one from the Alexandria database", "space_group": "R-3m", "cell": {"a": 7.461, "c": 18.244}, "sites": [["Rb", "6c", 0, 0, 0.3652], ["Mg", "3a", 0, 0, 0], ["V", "9d", 0.5, 0, 0.5], ["F", "18h", 0.1293, 0.8707, 0.9396], ["F", "18h", 0.1299, 0.8701, 0.1926]]}}, "notes_on_the_results": {"notes": ["The crystal's structure is within 0.1 Å of space group R-3m.", "The crystal's relaxation began in space group R-3m with 18 atoms in the primitive cell, and didn't keep that symmetry.", "Through its 6 F, Mg shares corners with 6 V. Through its 6 F, each V shares corners with 2 Mg and 4 V (V–F–V 135 to 136°). That count leaves out Rb.", "The magnetic order is undecided, since an order that lay near or below parallel spins in rougher runs has no final run on this structure.", "Occupations of the d shells' natural orbitals, out of 1 for each spin, with U = 1 eV on V: V2, majority 0.99 × 2, 0.55, 0.17, 0.14 and minority 0.14, 0.13, 0.06, 0.05 × 2; V1, majority 0.99 × 2, 0.21, 0.19, 0.15 and minority 0.18, 0.16, 0.09, 0.07, 0.06.", "The electrons with a U may settle in several states, and this is the lowest that a search found in this cell. The orbitals with a U have less symmetry than the starting structure, and the atoms were free to follow.", "Any gap is under 0.05 eV. Its Fermi level lies about 0.2 eV above a gap of about 0.5 eV, with 1 electron between them for every 18 atoms, and about 0.3 eV below a gap of about 1.2 eV, with 2 holes between them for every 18 atoms.", "The crystal comes out as a metal with its U, which suits insulators: a U favours moments, and an order of charges or orbitals that would open a gap can be missed."]}, "run_times": {"relaxation_and_ground_state": ["The learned potential PET-OMat, first guess at the structure, which DFT may not use (18 atoms): 11 s on 4 vCPUs (AMD EPYC).", "r²SCAN+U single point, 8 runs (18 atoms): from 13 s (3×3×3 k-mesh, spin-polarised) to 49 s (45 k-points, spin-polarised) on 4 vCPUs (Intel Xeon), summing to 3.2 min.", "r²SCAN+U single point, 29 runs (spin-polarised): from 6 s (18 atoms, 72 k-points, light settings) to 2.2 min (72 atoms, 64 k-points, light settings) on 16 vCPUs, summing to 15 min.", "r²SCAN+U search for the lowest filling of the orbitals, 3 runs (18 atoms, 2×2×2 k-mesh, spin-polarised, light settings): 32 s to 4.6 min each on 4 vCPUs (Intel Xeon), summing to 6.2 min.", "r²SCAN+U relaxation, 13 runs (spin-polarised): from 20 s (18 atoms, 5×5×5 k-mesh, 2 steps) to 7.8 min (36 atoms, 108 k-points, 11 steps) on 16 vCPUs, summing to 28 min.", "r²SCAN+U single point with band energies, 3 runs (18 atoms, 5×5×5 k-mesh, spin-polarised): from 13 s (bands at 15 k-points) to 24 s (bands at 42 k-points) on 16 vCPUs, summing to 55 s.", "Together these used 12 vCPU-hours."]}}